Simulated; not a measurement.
{"formula": "Rb3Ce(BO3)2", "space_group": "P-3m1", "property": "relaxed structure and formation energy", "method": {"name": "r²SCAN+U (U = 1 eV on Ce)", "program": "dft", "known_error": "On oxides and halides of Ce and uranium in our tests, it missed measured formation enthalpies by 0.04 eV per atom on average."}, "notes": ["The hull is built from a list of measured and predicted phases of these elements, in the same method. Most of those were relaxed by a learned potential and then loosely by DFT, which in a few left the potential's cell as it was.", "The energies of the metals with a U, and of O₂, F₂ and Cl₂, each have a shift that is fitted to measured formation enthalpies.", "A label such as Rb1 counts that element's sites, in the structure's order.", "The formation energy is relative to bcc Rb, Ce's fitted energy, α-rhombohedral B and O₂'s fitted energy.", "Our list of phases has no other structure of this formula, so none was compared.", "The electrons with a U may settle in several states, and this is the lowest that a search found in this cell. The moment on Ce is the spin alone, without the orbital moment, which opposes the spin and is usually larger.", "In our tests on UO₂, CeO₂ and CeF₃, the gap in r²SCAN+U was about 1 to 3 eV too narrow (against the measured gaps in Chen and Kaltsoyannis, J. Phys. Chem. C 126, 11426, 2022; Lukens et al., Chemical Science, 2023; and Itoh et al., Journal of Luminescence, 2009).", "r²SCAN+U can choose the wrong magnetic order, or give one to a crystal that really has none."], "caution": "Some of these results are doubtful; see the notes after them.", "structure": {"cell": {"a": 5.745, "c": 7.158}, "sites": [["Rb", "1a", 0, 0, 0], ["Rb", "2d", "1/3", "2/3", 0.2497], ["Ce", "1b", 0, 0, 0.5], ["B", "2d", "1/3", "2/3", 0.7001], ["O", "6i", 0.1939, 0.8061, 0.6994]], "relaxed_in": "r²SCAN+U (U = 1 eV on Ce)", "before_relaxation": {"source": "a calculated one from the Alexandria database", "space_group": "P-3m1", "cell": {"a": 5.77, "c": 7.347}, "sites": [["Rb", "1a", 0, 0, 0], ["Rb", "2d", "1/3", "2/3", 0.2548], ["Ce", "1b", 0, 0, 0.5], ["B", "2d", "1/3", "2/3", 0.6946], ["O", "6i", 0.1933, 0.8067, 0.6936]]}}, "values": {"formation_energy_eV_per_atom": -2.703, "energy_above_hull_meV_per_atom": 0, "band_gap_eV": 1.29, "gap_is_direct": true, "least_direct_gap_eV": 1.29, "density_g_per_cm3": 4.17, "volume_Å3_per_atom": 17.05, "magnetic_order": "ferromagnetic", "kind_of_order_is_decided_in_this_method": false, "net_moment_μB_per_formula_unit": 1.0, "dimensions_of_bonding": 3, "is_polar": false, "nearest_neighbours_Å": {"B–O": 1.39, "Ce–O": 2.4, "Rb–O": 2.89}, "neighbours": {"Rb1": "6 O at 2.89 Å", "Rb2": "9 O (6 at 2.91 and 3 at 3.51 Å) [3 more O at 4.18 Å]", "Ce": "6 O at 2.40 Å [CeO₆ octahedron]", "B": "3 O at 1.39 Å", "O": "1 B at 1.39 Å, 1 Ce at 2.40 Å and 4 Rb (1 at 2.89, 2 at 2.91 and 1 at 3.51 Å)"}, "shortest_distances_of_other_pairs_Å": {"Rb–B": 3.22, "Rb–Ce": 3.58, "Rb–Rb": 3.77}, "lowest_mixture_of_other_formulas": [{"formula": "Rb4B2O5", "space_group": "C2/c", "share_of_atoms": 0.458, "formation_energy_eV_per_atom": -2.257, "structure_is_by_analogy": true}, {"formula": "RbBO2", "space_group": "R-3c", "share_of_atoms": 0.333, "formation_energy_eV_per_atom": -2.514, "structure_is_from": "the Materials Project"}, {"formula": "Ce2O3", "space_group": "Ia-3", "share_of_atoms": 0.208, "formation_energy_eV_per_atom": -3.795, "structure_is_from": "the Materials Project"}], "energy_above_that_mixture_meV_per_atom": -40}, "notes_on_the_results": {"notes": ["DFT reaches this structure both by itself and after a learned potential has taken the relaxation's first steps. No distortion of lower symmetry was looked for, except any that an order of spins or orbitals brings, so the crystal may be unstable against one.", "The lowest orders that were compared lie within 1 meV per magnetic atom of each other, so in this method the crystal would order only below about 10 K, if at all, unless other pairs of spins couple more strongly.", "Through its 6 O, Ce shares corners with 6 B. Through its 3 O, B shares corners with 3 Ce. That count leaves out Rb.", "The magnetic order is undecided, since the lowest states are too close to rank with confidence.", "Occupations of the f shells' natural orbitals, out of 1 for each spin, with U = 1 eV on Ce: Ce, majority 1.00, 0.03 × 3, 0.01 × 3 and minority 0.03 × 3, 0.01 × 3, 0.00.", "The band gap is direct, at Γ. Both edges of the gap belong to the majority spin. The valence bands are as high at K, to within 0.01 eV."]}, "run_times": {"relaxation_and_ground_state": ["The learned potential PET-MAD, first guess at the structure, which DFT may not use (12 atoms): 17 s on 4 vCPUs (AMD EPYC).", "r²SCAN+U single point, 12 runs: from 9 s (12 atoms, 36 k-points, light settings) to 50 s (12 atoms, 243 k-points, spin-polarised) on 4 vCPUs (Intel Xeon), summing to 5.8 min.", "r²SCAN+U single point, 2 runs (spin-polarised): 25 s (12 atoms, 288 k-points) and 35 s (24 atoms, 144 k-points) on 16 vCPUs (Intel Xeon).", "r²SCAN+U search for the lowest filling of the orbitals, 3 runs (12 atoms, 18 k-points, spin-polarised, light settings): 11 to 13 s each on 4 vCPUs (Intel Xeon), summing to 36 s.", "r²SCAN+U relaxation (12 atoms, 100 k-points, spin-polarised, 8 steps): 81 s on 16 vCPUs (Intel Xeon).", "r²SCAN+U relaxation (12 atoms, 36 k-points, spin-polarised, 6 steps): 72 s on 4 vCPUs (Intel Xeon).", "r²SCAN+U single point with band energies, 2 runs (12 atoms, 288 k-points, spin-polarised): 21 s (bands at 7 k-points) and 24 s (bands at 39 k-points) on 16 vCPUs (Intel Xeon).", "Together these used 81 vCPU-minutes."]}}